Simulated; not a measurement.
{"formula": "Cu2ScO4", "space_group": "C2/c", "property": "surface energy and band edges", "of": {"face": "(1 1 0)", "terminations": ["O, with ScO at 0.16 Å beneath it as cut", "O, with O at 1.00 Å and 3 Cu at 1.09 Å beneath it as cut"]}, "method": {"name": "r²SCAN on a slab", "program": "dft"}, "notes": ["The cut breaks 13.7 Sc–O (2.20 to 2.32 Å) and 6.8 Cu–O (1.90 to 1.93 Å) bonds per nm², for the two new faces together.", "The slab's two sides differ, so its energy and stress are their means, and any pair of numbers is in the order of the terminations.", "The slab is bare and stoichiometric. A learned potential (PET-OMat) chose its cut.", "The remaining notes are on the crystal's structure and ground state.", "r²SCAN can choose the wrong magnetic order, or give one to a crystal that really has none."], "caution": "Some of these results are doubtful; see the notes after them.", "values": {"mean_surface_energy_J_per_m2": null, "ionisation_energy_eV": null, "electron_affinity_eV": null}, "structure": {"cell": {"a": 7.529, "b": 9.366, "c": 5.391, "beta": 133.38}, "sites": [["Cu", "4a", 0, 0, 0], ["Cu", "4c", 0.25, 0.25, 0], ["Sc", "4e", 0, 0.3735, 0.25], ["O", "8f", 0.1613, 0.1799, 0.2172], ["O", "8f", 0.1965, 0.4262, 0.0949]], "relaxed_in": "r²SCAN", "starting_structure": "a calculated one from the Materials Project", "slab": {"atoms": 140, "thickness_A": 23.6, "surface_cell": {"a": 5.39, "b": 10.85, "gamma": 91.2}}}, "ground_state": {"method": "r²SCAN", "program": "dft", "energy_above_hull_meV_per_atom": 4, "magnetic_order": "antiferromagnetic"}, "notes_on_the_results": {"notes": ["As cut, the slab has an electric field inside, from a polar cut or from charge that passes between its sides, and it wasn't relaxed. Another termination of this face needn't have one. Such a field tilts a slab's levels, and makes its energy depend on its thickness. So its figures are unreliable, and none is given as a value.", "The remaining notes are on the crystal's structure and ground state.", "Without a U, the gap in r²SCAN of a compound with moments on an open d shell can be several times too narrow."], "on_the_method": {"known_error": "None applies, since it gives no value."}}, "run_times": {"this_property": ["The learned potential PET-OMat, first guess at the structure, which DFT may not use (28 atoms): 10 s on 4 vCPUs (Intel Xeon).", "The learned potential PET-OMat, screening and relaxations of candidate slabs, 4 runs: from 1.7 min (at most 96 atoms, 1 face) to 4.0 min (at most 191 atoms, 6 faces) on 16 vCPUs, summing to 11 min.", "r²SCAN single point, 12 runs (spin-polarised): from 33 s (28 atoms, 144 k-points) to 17 min (140 atoms, 18 k-points, cell with vacuum) on 16 vCPUs, summing to 1.8 h.", "r²SCAN single point (140 atoms, 55 k-points, spin-polarised, cell with vacuum): 10 min on 32 vCPUs (AMD EPYC).", "r²SCAN single point, 2 runs (spin-polarised): 4 s (28 atoms, 135 k-points) and 10 s (140 atoms, 9 k-points, cell with vacuum) on one H100 GPU.", "r²SCAN single point, 2 runs (spin-polarised): 2.6 min (28 atoms, 770 k-points) and 5.5 min (140 atoms, 9 k-points, cell with vacuum) on 16 vCPUs (AMD EPYC).", "r²SCAN single point (28 atoms, 144 k-points, spin-polarised): 97 s on 4 vCPUs (Intel Xeon 6975P-C).", "r²SCAN relaxation in a fixed cell (140 atoms, 6 k-points, spin-polarised, cell with vacuum, 7 steps): 12 min on 16 vCPUs (Intel Xeon).", "r²SCAN relaxation in a fixed cell (140 atoms, 6 k-points, spin-polarised, cell with vacuum, 10 steps): 22 s on one H100 GPU.", "r²SCAN relaxation in a fixed cell, 6 runs (spin-polarised, cell with vacuum): from 3.9 min (84 atoms, 15 k-points, 8 steps) to 18 min (224 atoms, 6 k-points, 7 steps) on 16 vCPUs (AMD EPYC), summing to 54 min.", "r²SCAN relaxation in a fixed cell (224 atoms, 6 k-points, spin-polarised, cell with vacuum, 6 steps): 8.3 min on 32 vCPUs (AMD EPYC).", "r²SCAN single point with band energies, 6 runs (spin-polarised): from 10 s (28 atoms, 32 k-points, bands at 1 k-point) to 36 min (224 atoms, 9 k-points, bands at 14 k-points, cell with vacuum) on 16 vCPUs, summing to 1.7 h.", "HSE06 single point with band energies (28 atoms, 32 k-points, bands at 5 k-points, spin-polarised): 1.9 min on 16 vCPUs (AMD EPYC).", "HSE06 single point (84 atoms, 6 k-points, spin-polarised, cell with vacuum): 14 min on 16 vCPUs (AMD EPYC).", "HSE06 single point (84 atoms, 8 k-points, spin-polarised, cell with vacuum): 20 min on 32 vCPUs (AMD EPYC).", "Together these used 104 vCPU-hours and 35 s of an H100.", "These runs were for 5 cuts of its faces together."]}}